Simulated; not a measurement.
{"formula": "BaGe4O9", "space_group": "P321", "property": "point defect", "of": {"defect": "Al on Ge's site", "site": ["Ge", "1a", 0, 0, 0]}, "method": {"name": "r²SCAN supercell at one k-point, searched from several starting structures in PBEsol, relaxed in VASP, given its energies by single points in our DFT code, corrected for its size, and set against HSE06's band edges", "program": "VASP 6.6.1 for the supercells' structures, with our DFT code for their energies, our DFT code for the band edges and the permittivity, and pydefect 0.10.1 for the correction", "known_error": "Twenty-four acceptors' levels were 0.26 eV from measured ones on average, and mostly too deep, and localised holes were up to 0.8 eV too deep; formation energies were 0.5 eV off for Schottky and Frenkel pairs, nearly all in halides, and a like calculation of neutral oxygen vacancies was 0.8 eV off. All those tests but the oxygen vacancies' had VASP's energies for the supercells, and not our DFT code's. The cells weren't relaxed again in our DFT code, which would usually change the energies only slightly. A capture's relaxation and emission peak are more sensitive to that."}, "notes": ["Each charge's spin was chosen at a k-point that splits degenerate levels, and in PBEsol unless another came close there, so a higher one may be the true one. Only the nearest neighbours are listed, so longer bonds may be left out. HSE06 often makes so wide a gap too narrow, by a few tenths of an eV or, in the widest, by over 2 eV, so levels may lie further from one edge or both than is given, and one just inside the true gap may be missed. The edges' error also passes into the formation energies of charged states, and of those with a shallow or localised carrier.", "The remaining notes are on the crystal's structure and ground state.", "The gap in r²SCAN is typically 20 to 30% too narrow, by our tests."], "caution": "Some of these results are doubtful; see the notes after them.", "values": {"host_band_gap_eV": 5.2, "stable_charges": [1, 0, -1], "transition_levels": [{"charges": "+1/0", "above_valence_band_eV": null, "below_conduction_band_eV": null}, {"charges": "0/-1", "above_valence_band_eV": 1.7, "below_conduction_band_eV": 3.5, "kind": "hole localised at the defect"}], "formation_energy_with_fermi_level_at_valence_band_top_eV": {"+1": null, "0": 1.58, "-1": 3.28}, "formation_energy_with_fermi_level_in_mid_gap_eV": 0.68, "growth_for_these_energies": {"favours_the_defect": "most", "chemical_potentials_from_elements_at_0_K_eV": {"Al": -6.63, "Ge": -3.32}, "in_equilibrium_with": ["O₂ gas at 1000 K and 1 bar", "solid BaAl₂Ge₂O₈ from the Materials Project"]}, "unpaired_electrons": {"+1": 2, "0": 1, "-1": 0}, "capture_of_a_carrier": {"charge_before": 0, "captures": "electron", "zero_phonon_line_eV": 3.5, "relaxation_energy_eV": 1.3, "mean_phonon_energy_meV": 58, "huang_rhys_factor": 22.2, "classical_barrier_to_nonradiative_capture_eV": 0.94, "emission_peak_if_radiative_eV": 2.2, "emission_width_at_300_K_eV": 0.72}}, "structure": {"cell": {"a": 11.649, "c": 4.755}, "sites": [["Ba", "3e", 0.332, 0, 0], ["Ge", "1a", 0, 0, 0], ["Ge", "2d", "1/3", "2/3", 0.1011], ["Ge", "3f", 0.821, 0, 0.5], ["Ge", "6g", 0.1498, 0.6625, 0.5916], ["O", "3f", 0.5179, 0, 0.5], ["O", "6g", 0.0636, 0.1519, 0.2352], ["O", "6g", 0.1115, 0.7868, 0.6916], ["O", "6g", 0.182, 0.5885, 0.8753], ["O", "6g", 0.2501, 0.5137, 0.3256]], "relaxed_in": "r²SCAN", "starting_structure": "a calculated one from the Materials Project"}, "ground_state": {"method": "r²SCAN", "program": "our DFT code", "energy_above_hull_meV_per_atom": 0, "magnetic_order": "none"}, "notes_on_the_results": {"notes": ["Charges from +1 to −1 were calculated, in a supercell of 84 atoms whose images lie 9.5 Å apart. There, at one mean-value k-point, away from Γ, VASP relaxed twelve defect structures with PBEsol, and then, with r²SCAN, the best at each charge that the defect held. A relaxation stops, often at its first step in the second functional, once it is predicted to gain under 4 meV more in the first or 8 meV in the second, and that gain is counted. One that runs out of steps may have up to 50 meV left. The size correction (after Kumagai and Oba) uses a static permittivity of 9.8 to 12.0 by axis. Of three sites it is on the one that is lowest at a charge of −1, by 0.07 and 0.12 eV in PBEsol. Its other charges were started only there, and on another site its levels may differ. Of the six sites that Ge has, only three were calculated.", "Aligned by the mean electrostatic potential, HSE06's valence-band top lies 0.82 eV below r²SCAN's, and its conduction-band bottom 0.34 eV above r²SCAN's, whose gap is 4.04 eV with the supercell's settings. Unless it is said below, a deep level stays put while those edges move, so its depth changes by that edge's shift.", "The formation energies and levels are from single points in our DFT code with r²SCAN, at the same k-point, on the structures that VASP relaxed: the perfect cell's and the defect's at charges of +1, 0 and −1, and also as the trapped hole distorts it. The elements' energies are our DFT code's too, as the chemical potentials are. The structures, the spins, the orbitals that decide which states count and the relaxation that follows a capture are VASP's. So are r²SCAN's own gap and band edges above, and the energy by which the perfect crystal traps a carrier, which therefore compares only roughly with the energies here.", "At the level (0/−1) the hole is localised on a single O (one with 1 Al, 1 Ba and 1 Ge neighbours). Its energy is taken from the orbital that it empties, in the distorted cell with that orbital filled, since r²SCAN would spread it out, and moves with the valence-band top from r²SCAN to HSE06.", "At a charge of −1, it has 6 O at 1.90 Å, where Ge had 6 O at 1.90 Å. At a charge of +1, with two unpaired electrons and 61% of the atoms' spin on six O, it has 6 O at 1.90 Å, where Ge had 6 O at 1.90 Å. At a charge of 0 the defect has the localised hole. 76% of its orbital is on one O, with 10% on another O nearby. The first O's bond to Ge, of 1.74 Å, lengthens by 0.08 Å, its bond to Al, of 1.91 Å, lengthens by 0.16 Å, and its bond to Ba, of 2.71 Å, lengthens by 0.19 Å.", "At a charge of 0 the defect can capture an electron from the conduction-band bottom, which frees 3.50 eV. The atoms then move, by 3.4 amu^½ Å in mass-weighted distance, and give 1.30 eV to phonons, so the emission peaks at 2.20 eV. Of that relaxation, 0.38 eV is the correction for the cell's size, mostly for the ions' polarisation beyond it. The motion and its forces are only those within the cell. By the forces that set off that motion, the phonons' mean energy is 58 meV, and so the Huang–Rhys factor is 22. That makes the band 0.65 eV wide at half its height in the cold, and 0.72 eV at 300 K. The two states' parabolas cross 0.94 eV up, which is the classical barrier to capture without light. Any error in HSE06's gap passes into these energies. Stiff modes rule the phonons' mean energy, so the Huang–Rhys factor is a lower bound. In our tests in GaN, this method's emission peaks were 0.15 to 0.9 eV too low.", "At a charge of +1 the second hole comes out 1.39 eV less deep than the first, but from plain r²SCAN, which tends to spread such carriers. So that charge may well lie lower, and its energy and levels aren't settled. By this method a hole also traps itself in the perfect crystal, by 0.97 eV, so no more than the rest of its depth binds it to the defect.", "These numbers aren't settled, and are only for information. With the Fermi level at the valence-band top, the formation energy came out at 1.27 eV at a charge of +1. Counted from the valence-band top, the runs put the level (+1/0) at 0.31 eV.", "O₂ is taken as no richer than at 1000 K and 1 bar, and all else is at 0 K. With the Fermi level less than 1.92 eV below the conduction-band bottom its energy is below zero, so it would form until it had pushed the Fermi level back.", "The remaining notes are on the crystal's structure and ground state.", "The crystal's relaxation began in space group P3 with 42 atoms in the primitive cell, and ended within 0.03 Å of the higher symmetry of space group P321."]}, "run_times": {"this_property": ["Our DFT code, r²SCAN single point, 6 runs: from 20 s (84 atoms, 1 k-point) to 3.5 min (84 atoms, 1 k-point, spin-polarised, charged cell) on 4 vCPUs, summing to 8.9 min.", "Our DFT code, r²SCAN single point (42 atoms, 81 k-points): 27 s on 16 vCPUs (AMD EPYC).", "Our DFT code, HSE06 single point with band energies (42 atoms, 16 k-points, bands at 2 k-points): 5.9 min on 16 vCPUs (AMD EPYC).", "Our DFT code, r²SCAN single point with band energies (42 atoms, 45 k-points, bands at 4 k-points): 21 s on 16 vCPUs (AMD EPYC).", "Our DFT code, r²SCAN single point with band energies (42 atoms, 45 k-points, bands at 12 k-points): 2.6 min on 4 vCPUs (Intel Xeon).", "Our DFT code, r²SCAN DFPT Γ-point phonons, permittivity and Born charges with their ground state (42 atoms, 20 k-points, further k-points of its own for the field's response): 5.1 min on 16 vCPUs (AMD EPYC).", "pydefect, finite-size charge corrections, 18 runs: 2 to 3 s each on 4 vCPUs (AMD EPYC), summing to 39 s.", "Its runs, timed or not, include those on the perfect crystal, and any on an element, but not those behind its hull of competing phases."]}}